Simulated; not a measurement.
{"formula": "Li4FeSbTe2O12", "space_group": "P1", "property": "altermagnetism and spin splitting", "method": {"name": "r²SCAN+U (U = 2.5 eV on Fe)", "program": "dft", "known_error": "Its classing of a given order agreed with a second analysis for all 137 antiferromagnets in our tests, so it is as sure as the calculated order and structure."}, "notes": ["The values leave out spin–orbit coupling.", "The remaining notes are on the crystal's structure and ground state.", "In our tests on oxides, the gap in r²SCAN with a U missed measured ones by 0.5 eV on average, and was about as often too wide as too narrow.", "r²SCAN+U can choose the wrong magnetic order, or give one to a crystal that really has none."], "structure": {"cell": {"a": 5.086, "b": 5.362, "c": 7.401, "alpha": 85.91, "beta": 89.95, "gamma": 89.9}, "sites": [["Li", "1a", 0, 0, 0], ["Li", "1a", 0.0059, 0.0192, 0.5403], ["Li", "1a", 0.5015, 0.463, 0.9932], ["Li", "1a", 0.5078, 0.4831, 0.5358], ["Fe", "1a", 0.0044, 0.4387, 0.736], ["Sb", "1a", 0.5036, 0.92, 0.236], ["Te", "1a", 0.0046, 0.4215, 0.2342], ["Te", "1a", 0.5028, 0.9237, 0.7331], ["O", "1a", 0.1291, 0.3975, 0.9949], ["O", "1a", 0.1772, 0.0971, 0.2961], ["O", "1a", 0.2055, 0.7378, 0.6609], ["O", "1a", 0.3132, 0.2195, 0.6669], ["O", "1a", 0.3261, 0.5911, 0.2958], ["O", "1a", 0.3705, 0.9033, 0.984], ["O", "1a", 0.6414, 0.9052, 0.4822], ["O", "1a", 0.6721, 0.6068, 0.7826], ["O", "1a", 0.7001, 0.2263, 0.1541], ["O", "1a", 0.8132, 0.0964, 0.7837], ["O", "1a", 0.8166, 0.7251, 0.1554], ["O", "1a", 0.8761, 0.4038, 0.4708]], "relaxed_in": "r²SCAN+U (U = 2.5 eV on Fe)", "starting_structure": "a calculated one from the Materials Project"}, "values": {"is_altermagnet": false, "largest_spin_moment_within_a_sphere_μB": 3.98}, "ground_state": {"method": "r²SCAN+U", "program": "dft", "energy_above_hull_meV_per_atom": 23, "magnetic_order": "antiferromagnetic"}, "notes_on_the_results": {"notes": ["In the calculated order, spins are opposed in all of the Fe–Fe pairs at 5.09 Å and in all at 5.36 Å. The real crystal's pattern can be another.", "It isn't an altermagnet, since a translation takes one spin's atoms to the other's, which makes the two spins' bands the same at every k-point. None of the orders that were searched is one."]}}